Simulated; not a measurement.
{"subject": "A step of wet etching: the Si–N bond of SiF₃–NHSiH₃, attacked in water by H₂F₃⁻, with 3 further water molecules", "context": "The cluster is a free molecule that stands for one site of silicon nitride, with no lattice to hold it. The etchant is met in concentrated HF. Clusters and etchants are crossed systematically, so this needn't be a workable etch, and one step's rate isn't a film's etch rate.", "cluster_smiles": "F[Si:1](F)(F)[NH:2][SiH3]", "etchant_smiles": "[F-:3].F.F", "numbered_atoms": "1 is the centre, 2 leaves it, and 3 or an atom like it attacks. Protons on N, O, S and halogens are free to move, so the names are of the starting forms.", "total_charge": -1, "method": {"search": "A learned potential (OrbMol-v2), with a correction for the solvent that we fitted to DFT, searched at random for the complexes, intermediates and saddles, with protons passing directly or by way of the other molecules. It kept only paths on which the named etchant breaks the named bond, though a water may bind the centre too, and which leave the cluster's other bonds whole. So an attack by another of the molecules, on another bond or on a capping group may be faster. Most of that search ran on a quicker network that we taught to copy the potential, which then refined the lowest. All structures are closed shells, so no path by way of radicals, or of the solid's own electrons and holes, was searched.", "structures_and_vibrations": "B3LYP-D4 in PySCF, in a C-PCM continuum of water with SMD's radii (but at least 2 Å for metals), then converged the lowest candidates, followed each saddle downhill to both its ends by relaxations in short steps, and gave the vibrations, by differences of its forces. Its basis is def2-SVP on H to F, and def2-TZVP on heavier atoms without the main groups' f functions, with diffuse functions on N, chalcogens and halogens. Every structure, vibration and energy here is from DFT or beyond. ", "energies": "Final energies are single points by PySCF, in the def2-TZVPD basis with density fitting, in SMD's continuum of water at 25 °C, with SMD18's radii for Br and I and at least 2 Å for each metal. Elements past Kr have def2's scalar-relativistic core potentials, and there is no other relativity, no spin–orbit coupling and no counterpoise correction. The second continuum is C-PCM, with 1.2 times the van der Waals radii (1.32 Å for H, and at least 2.4 Å for metals) and no surface tensions. The values in a vacuum are on the same structures. There most ions with two or more negative charges don't bind their last electrons, which only the basis holds in. CCSD(T) is a composite estimate of its basis limit in a vacuum, with ωB97M-V's solvation energy added: Hartree–Fock in quadruple zeta, MP2's correlation extrapolated from triple and quadruple zeta (both by PySCF), and Psi4's DLPNO-CCSD(T) less its local MP2 in triple zeta, with its normal cut-offs, but for a tight one on pairs and looser ones on triples. The bases are jun-cc-pV(n+d)Z for H, B to F and Al to Cl, cc-pwCVnZ for the d block, and aug-cc-pwCVnZ less its highest diffuse shell for the heavier p block, with core potentials from Cu on. The d block's outer cores and the heavier p block's d shells are correlated, and other cores are frozen. On 14 small reactions of ours, the local approximation was 0.014 eV (0.6% of their mean size) from canonical CCSD(T) on average, and at most 0.04 eV (3%), and bound every complex a little too weakly.", "charges_and_bond_orders": "Charges, Wiberg's bond orders (both in intrinsic atomic orbitals) and frontier levels are ωB97M-V's in SMD. Atoms are numbered by their lines in that point's own structure, and angles are in degrees.", "free_energies": "A free energy adds to each method's energy the zero-point and thermal terms of a rigid rotor and harmonic oscillator, with Grimme's free-rotor entropy for soft modes, at 1 mol/L. Each state is the lowest arrangement that was found for it, with no symmetry number or entropy of conformers, so values are for one bond. Changes of conformer and of hydrogen bonds, the moves of protons away from an intermediate's centre or within the reactants' and products' complexes, and a metal's uptake of water are all taken to be fast.", "barriers_and_rates": "The barrier is the largest rise in free energy along the path, from the separate reactants, their complex, or any intermediate that is reached before that rise's top. B3LYP-D4, with estimated thermal terms, judges which minima off the path are so reached. But where such a minimum seemed deep enough to raise the barrier, and its way in lay within about 30 kJ/mol of that top, ωB97M-V at 25 °C settles it for all methods. Every method's barrier is along the path that is lowest by ωB97M-V, which needn't be its own lowest. Rates are Eyring's, with no tunnelling or recrossing. The continuum is that of pure water at 25 °C at every temperature, which is a rough stand-in for a hot or concentrated bath, and its own entropy is counted in the energy. Bringing molecules together costs a gas's entropy here, so a barrier from the separate reactants probably grows too fast with temperature, by roughly 15 kJ/mol in 100 K, and these rates give no reliable activation energy."}, "known_errors": "These calculations missed their check against measurements, in every method. On 31 measured rates of molecules in water, ωB97M-V's barriers are 13 kJ/mol (17%) off on average, which is over a hundredfold in rate. It orders 49 of 53 clearly different pairs of molecules' rates rightly, but its differences are about as far off as the measured ones are large. Against 19 etch rates of Si, Ge and their compounds, each taken as one site's barrier, it's 27 kJ/mol (30%) off, and orders only 16 of 21 clear pairs rightly, so it doesn't predict selectivities. Its 22 activation energies are 30 kJ/mol (51%) too low on average. No molecule tested an oxidation, fluoride's attack on Si, or any bond of Si or Ge but Si–O, and nothing tested HfO₂, ZrO₂, a low-k film or any III–V compound but AlN. For Si–N bonds, ωB97M-V's barriers are 38 kJ/mol (40%) too low on average against six etch rates of silicon nitride, and they wrongly make it faster than silica in dilute HF. In our own tests, three new searches in place of the one, with an earlier and less thorough way of following them up, moved 102 barriers by 4 kJ/mol (6%) on average, 13 of them by over 10, and by at most 26. Converging and vibrating the structures again in a triple-zeta basis on every atom moved 21 smaller cases' barriers by 1.2 kJ/mol (1.4%) on average, and by at most 4. The forces leave out the grid's response. Adding it, on a finer grid, moved 34 structures' free energies by 0.3 kJ/mol on average (0.4% of a typical barrier), and by at most 3.", "separate_reactants": {"about": "The zero of every level is the cluster alone at 1 mol/L, and the etchant together with its waters at 1 mol/L, each in the continuum.", "cluster": {"centre": "Si2", "centre's_charge": 2.09, "centre's_neighbours": [{"atoms": "Si2–N5", "group": "NH(Si), which leaves", "length_ang": 1.665, "bond_order": 0.86, "charge": -1.22, "hydrogen_bonds_accepted": 0}, {"atoms": "Si2–F1", "group": "F", "length_ang": 1.595, "bond_order": 0.65, "charge": -0.57, "hydrogen_bonds_accepted": 0, "angle_from_the_leaving_atom": 115}, {"atoms": "Si2–F3", "group": "F", "length_ang": 1.59, "bond_order": 0.65, "charge": -0.57, "hydrogen_bonds_accepted": 0, "angle_from_the_leaving_atom": 111}, {"atoms": "Si2–F4", "group": "F", "length_ang": 1.592, "bond_order": 0.65, "charge": -0.57, "hydrogen_bonds_accepted": 0, "angle_from_the_leaving_atom": 113}], "highest_filled_eV": -10.574, "lowest_empty_eV": 0.729, "imaginary_modes_counted_as_real_per_cm": ["52i"]}, "etchant_with_its_waters": {"molecules": "HF₂⁻ + HF + 3 H₂O", "highest_filled_eV": -11.493}}, "mechanism": "associative: the centre takes a new group, and the bond breaks afterwards", "lowest_path_found": [{"point": "the reactants' complex", "molecules": "Si₂H₄NF₃ + HF₂⁻ + HF + 3 H₂O", "free_energy_at_25_C_kJ_per_mol": {"ωB97M-V": 20.5, "PBE0-D3(BJ)": 24.9, "r²SCAN-D4": 16.7, "LC-ωPBE-D3(BJ)": 26.4, "ωB97M-V in C-PCM": 27.4}, "energy_without_thermal_terms_by_ωB97M-V_kJ_per_mol": -38.5, "centre": "Si2", "centre's_charge": 2.06, "centre's_neighbours": [{"atoms": "Si2–N5", "group": "NH(Si), which leaves", "length_ang": 1.66, "bond_order": 0.87, "charge": -1.23, "hydrogen_bonds_accepted": 0}, {"atoms": "Si2–F1", "group": "F", "length_ang": 1.592, "bond_order": 0.65, "charge": -0.57, "hydrogen_bonds_accepted": 0, "angle_from_the_leaving_atom": 112}, {"atoms": "Si2–F3", "group": "F", "length_ang": 1.6, "bond_order": 0.64, "charge": -0.58, "hydrogen_bonds_accepted": 0, "angle_from_the_leaving_atom": 112}, {"atoms": "Si2–F4", "group": "F", "length_ang": 1.594, "bond_order": 0.65, "charge": -0.57, "hydrogen_bonds_accepted": 0, "angle_from_the_leaving_atom": 117}]}, {"point": "saddle 1", "what": "Between the two ends of its descents, Si2–F9 forms and H18 moves from F9 to O10.", "unstable_mode_per_cm": "92i", "that_mode_mostly_changes": ["Si2–F9", "O10–H18", "F9–H18"], "free_energy_at_25_C_kJ_per_mol": {"ωB97M-V": 27.8, "PBE0-D3(BJ)": 33.4, "r²SCAN-D4": 22.4, "LC-ωPBE-D3(BJ)": 33.3, "ωB97M-V in C-PCM": 36.9}, "energy_without_thermal_terms_by_ωB97M-V_kJ_per_mol": -31.3, "centre": "Si2", "centre's_charge": 2.04, "centre's_neighbours": [{"atoms": "Si2–N5", "group": "NH(Si), which leaves", "length_ang": 1.672, "bond_order": 0.85, "charge": -1.21, "hydrogen_bonds_accepted": 0}, {"atoms": "Si2–F1", "group": "F", "length_ang": 1.615, "bond_order": 0.61, "charge": -0.59, "hydrogen_bonds_accepted": 0, "angle_from_the_leaving_atom": 104}, {"atoms": "Si2–F3", "group": "F", "length_ang": 1.596, "bond_order": 0.65, "charge": -0.57, "hydrogen_bonds_accepted": 0, "angle_from_the_leaving_atom": 119}, {"atoms": "Si2–F4", "group": "F", "length_ang": 1.596, "bond_order": 0.64, "charge": -0.57, "hydrogen_bonds_accepted": 0, "angle_from_the_leaving_atom": 120}, {"atoms": "Si2–F9", "group": "FH", "length_ang": 2.509, "bond_order": 0.12, "charge": -0.6, "hydrogen_bonds_accepted": 0, "angle_from_the_leaving_atom": 79}], "other_changing_bonds": [{"atoms": "F9–H18", "length_ang": 1.108, "bond_order": 0.44}, {"atoms": "O10–H18", "length_ang": 1.246, "bond_order": 0.39}]}, {"point": "intermediate 1", "what": "an adduct", "molecules": "Si₂H₄NF₄⁻ + 2 HF + 3 H₂O", "free_energy_at_25_C_kJ_per_mol": {"ωB97M-V": -21.1, "PBE0-D3(BJ)": -17.3, "r²SCAN-D4": -27.8, "LC-ωPBE-D3(BJ)": -16.2, "ωB97M-V in C-PCM": -12.5}, "energy_without_thermal_terms_by_ωB97M-V_kJ_per_mol": -91.2, "centre": "Si2", "centre's_charge": 2.0, "centre's_neighbours": [{"atoms": "Si2–N5", "group": "NH(Si), which leaves", "length_ang": 1.731, "bond_order": 0.74, "charge": -1.19, "hydrogen_bonds_accepted": 1}, {"atoms": "Si2–F1", "group": "F", "length_ang": 1.724, "bond_order": 0.48, "charge": -0.62, "hydrogen_bonds_accepted": 1, "angle_from_the_leaving_atom": 91}, {"atoms": "Si2–F3", "group": "F", "length_ang": 1.637, "bond_order": 0.6, "charge": -0.6, "hydrogen_bonds_accepted": 0, "angle_from_the_leaving_atom": 124}, {"atoms": "Si2–F4", "group": "F", "length_ang": 1.699, "bond_order": 0.5, "charge": -0.64, "hydrogen_bonds_accepted": 0, "angle_from_the_leaving_atom": 91}, {"atoms": "Si2–F9", "group": "F", "length_ang": 1.637, "bond_order": 0.6, "charge": -0.6, "hydrogen_bonds_accepted": 0, "angle_from_the_leaving_atom": 122}]}, {"point": "saddle 2", "what": "Between the two ends of its descents, H19 moves from O10 to N5.", "unstable_mode_per_cm": "904i", "that_mode_mostly_changes": ["O10–H19", "N5–H19"], "free_energy_at_25_C_kJ_per_mol": {"ωB97M-V": -1.8, "PBE0-D3(BJ)": -3.0, "r²SCAN-D4": -15.0, "LC-ωPBE-D3(BJ)": -1.2, "ωB97M-V in C-PCM": 6.7}, "energy_without_thermal_terms_by_ωB97M-V_kJ_per_mol": -65.9, "centre": "Si2", "centre's_charge": 2.04, "centre's_neighbours": [{"atoms": "Si2–N5", "group": "NH₂(Si), which leaves", "length_ang": 1.794, "bond_order": 0.61, "charge": -1.07, "hydrogen_bonds_accepted": 0}, {"atoms": "Si2–F1", "group": "F", "length_ang": 1.626, "bond_order": 0.62, "charge": -0.59, "hydrogen_bonds_accepted": 0, "angle_from_the_leaving_atom": 120}, {"atoms": "Si2–F3", "group": "F", "length_ang": 1.627, "bond_order": 0.62, "charge": -0.59, "hydrogen_bonds_accepted": 0, "angle_from_the_leaving_atom": 122}, {"atoms": "Si2–F4", "group": "F", "length_ang": 1.686, "bond_order": 0.52, "charge": -0.63, "hydrogen_bonds_accepted": 0, "angle_from_the_leaving_atom": 89}, {"atoms": "Si2–F7", "group": "F", "length_ang": 1.699, "bond_order": 0.51, "charge": -0.62, "hydrogen_bonds_accepted": 1, "angle_from_the_leaving_atom": 90}], "other_changing_bonds": [{"atoms": "N5–H19", "length_ang": 1.257, "bond_order": 0.46}, {"atoms": "O10–H19", "length_ang": 1.265, "bond_order": 0.38}]}, {"point": "intermediate 2", "what": "an adduct", "molecules": "Si₂H₅NF₄ + HF₂⁻ + 3 H₂O", "free_energy_at_25_C_kJ_per_mol": {"ωB97M-V": -24.8, "PBE0-D3(BJ)": -16.7, "r²SCAN-D4": -28.2, "LC-ωPBE-D3(BJ)": -18.4, "ωB97M-V in C-PCM": -15.7}, "energy_without_thermal_terms_by_ωB97M-V_kJ_per_mol": -93.3, "centre": "Si2", "centre's_charge": 2.06, "centre's_neighbours": [{"atoms": "Si2–N5", "group": "NH₂(Si), which leaves", "length_ang": 1.905, "bond_order": 0.49, "charge": -0.97, "hydrogen_bonds_accepted": 0}, {"atoms": "Si2–F1", "group": "F", "length_ang": 1.626, "bond_order": 0.6, "charge": -0.59, "hydrogen_bonds_accepted": 0, "angle_from_the_leaving_atom": 89}, {"atoms": "Si2–F3", "group": "F", "length_ang": 1.627, "bond_order": 0.6, "charge": -0.59, "hydrogen_bonds_accepted": 0, "angle_from_the_leaving_atom": 89}, {"atoms": "Si2–F4", "group": "F", "length_ang": 1.63, "bond_order": 0.59, "charge": -0.59, "hydrogen_bonds_accepted": 0, "angle_from_the_leaving_atom": 88}, {"atoms": "Si2–F7", "group": "F", "length_ang": 1.661, "bond_order": 0.57, "charge": -0.62, "hydrogen_bonds_accepted": 0, "angle_from_the_leaving_atom": 179}]}, {"point": "saddle 3", "what": "Between the two ends of its descents, Si2–O10 forms.", "unstable_mode_per_cm": "75i", "that_mode_mostly_changes": ["Si2–O10"], "free_energy_at_25_C_kJ_per_mol": {"ωB97M-V": -14.1, "PBE0-D3(BJ)": -5.1, "r²SCAN-D4": -15.1, "LC-ωPBE-D3(BJ)": -9.1, "ωB97M-V in C-PCM": -7.6}, "energy_without_thermal_terms_by_ωB97M-V_kJ_per_mol": -78.7, "centre": "Si2", "centre's_charge": 2.04, "centre's_neighbours": [{"atoms": "Si2–N5", "group": "NH₂(Si), which leaves", "length_ang": 1.906, "bond_order": 0.49, "charge": -0.97, "hydrogen_bonds_accepted": 0}, {"atoms": "Si2–F1", "group": "F", "length_ang": 1.658, "bond_order": 0.58, "charge": -0.62, "hydrogen_bonds_accepted": 0, "angle_from_the_leaving_atom": 172}, {"atoms": "Si2–F3", "group": "F", "length_ang": 1.635, "bond_order": 0.59, "charge": -0.6, "hydrogen_bonds_accepted": 0, "angle_from_the_leaving_atom": 87}, {"atoms": "Si2–F4", "group": "F", "length_ang": 1.64, "bond_order": 0.58, "charge": -0.59, "hydrogen_bonds_accepted": 0, "angle_from_the_leaving_atom": 87}, {"atoms": "Si2–F7", "group": "F", "length_ang": 1.622, "bond_order": 0.6, "charge": -0.6, "hydrogen_bonds_accepted": 0, "angle_from_the_leaving_atom": 92}, {"atoms": "Si2–O10", "group": "OH₂", "length_ang": 3.149, "bond_order": 0.04, "charge": -0.82, "hydrogen_bonds_accepted": 0, "angle_from_the_leaving_atom": 88}]}, {"point": "intermediate 3", "what": "an adduct", "molecules": "Si₂H₇NOF₄ + HF₂⁻ + 2 H₂O", "free_energy_at_25_C_kJ_per_mol": {"ωB97M-V": -65.1, "PBE0-D3(BJ)": -51.9, "r²SCAN-D4": -68.5, "LC-ωPBE-D3(BJ)": -60.5, "ωB97M-V in C-PCM": -53.4}, "energy_without_thermal_terms_by_ωB97M-V_kJ_per_mol": -146.9, "centre": "Si2", "centre's_charge": 1.98, "centre's_neighbours": [{"atoms": "Si2–N5", "group": "NH₂(Si), which leaves", "length_ang": 1.967, "bond_order": 0.43, "charge": -0.94, "hydrogen_bonds_accepted": 0}, {"atoms": "Si2–F1", "group": "F", "length_ang": 1.678, "bond_order": 0.54, "charge": -0.64, "hydrogen_bonds_accepted": 0, "angle_from_the_leaving_atom": 180}, {"atoms": "Si2–F3", "group": "F", "length_ang": 1.682, "bond_order": 0.53, "charge": -0.64, "hydrogen_bonds_accepted": 0, "angle_from_the_leaving_atom": 87}, {"atoms": "Si2–F4", "group": "F", "length_ang": 1.684, "bond_order": 0.52, "charge": -0.64, "hydrogen_bonds_accepted": 0, "angle_from_the_leaving_atom": 88}, {"atoms": "Si2–F9", "group": "F", "length_ang": 1.688, "bond_order": 0.5, "charge": -0.63, "hydrogen_bonds_accepted": 0, "angle_from_the_leaving_atom": 88}, {"atoms": "Si2–O10", "group": "OH₂", "length_ang": 1.845, "bond_order": 0.44, "charge": -0.72, "hydrogen_bonds_accepted": 0, "angle_from_the_leaving_atom": 90}]}, {"point": "saddle 4", "what": "Between the two ends of its descents, H18 moves from O10 to O11.", "unstable_mode_per_cm": "476i", "that_mode_mostly_changes": ["O10–H18", "O11–H18"], "free_energy_at_25_C_kJ_per_mol": {"ωB97M-V": -47.1, "PBE0-D3(BJ)": -38.5, "r²SCAN-D4": -52.2, "LC-ωPBE-D3(BJ)": -47.8, "ωB97M-V in C-PCM": -34.5}, "energy_without_thermal_terms_by_ωB97M-V_kJ_per_mol": -117.0, "centre": "Si2", "centre's_charge": 1.97, "centre's_neighbours": [{"atoms": "Si2–N5", "group": "NH₂(Si), which leaves", "length_ang": 1.978, "bond_order": 0.42, "charge": -0.95, "hydrogen_bonds_accepted": 0}, {"atoms": "Si2–F1", "group": "F", "length_ang": 1.684, "bond_order": 0.53, "charge": -0.64, "hydrogen_bonds_accepted": 0, "angle_from_the_leaving_atom": 179}, {"atoms": "Si2–F3", "group": "F", "length_ang": 1.685, "bond_order": 0.51, "charge": -0.65, "hydrogen_bonds_accepted": 0, "angle_from_the_leaving_atom": 88}, {"atoms": "Si2–F4", "group": "F", "length_ang": 1.702, "bond_order": 0.49, "charge": -0.64, "hydrogen_bonds_accepted": 0, "angle_from_the_leaving_atom": 88}, {"atoms": "Si2–F7", "group": "F", "length_ang": 1.693, "bond_order": 0.52, "charge": -0.65, "hydrogen_bonds_accepted": 0, "angle_from_the_leaving_atom": 87}, {"atoms": "Si2–O10", "group": "OH", "length_ang": 1.803, "bond_order": 0.48, "charge": -0.79, "hydrogen_bonds_accepted": 1, "angle_from_the_leaving_atom": 90}], "other_changing_bonds": [{"atoms": "O10–H18", "length_ang": 1.221, "bond_order": 0.4}, {"atoms": "O11–H18", "length_ang": 1.192, "bond_order": 0.43}], "other_imaginary_modes_counted_as_real_per_cm": ["31i"]}, {"point": "intermediate 4", "what": "an adduct", "molecules": "Si₂H₆NOF₄⁻ + 2 HF + 2 H₂O", "free_energy_at_25_C_kJ_per_mol": {"ωB97M-V": -53.9, "PBE0-D3(BJ)": -41.4, "r²SCAN-D4": -56.6, "LC-ωPBE-D3(BJ)": -49.8, "ωB97M-V in C-PCM": -42.4}, "energy_without_thermal_terms_by_ωB97M-V_kJ_per_mol": -131.0, "centre": "Si2", "centre's_charge": 1.97, "centre's_neighbours": [{"atoms": "Si2–N5", "group": "NH₂(Si), which leaves", "length_ang": 1.983, "bond_order": 0.41, "charge": -0.93, "hydrogen_bonds_accepted": 0}, {"atoms": "Si2–F1", "group": "F", "length_ang": 1.699, "bond_order": 0.5, "charge": -0.63, "hydrogen_bonds_accepted": 0, "angle_from_the_leaving_atom": 88}, {"atoms": "Si2–F3", "group": "F", "length_ang": 1.706, "bond_order": 0.49, "charge": -0.61, "hydrogen_bonds_accepted": 1, "angle_from_the_leaving_atom": 88}, {"atoms": "Si2–F4", "group": "F", "length_ang": 1.69, "bond_order": 0.52, "charge": -0.64, "hydrogen_bonds_accepted": 0, "angle_from_the_leaving_atom": 87}, {"atoms": "Si2–F7", "group": "F", "length_ang": 1.68, "bond_order": 0.54, "charge": -0.64, "hydrogen_bonds_accepted": 0, "angle_from_the_leaving_atom": 179}, {"atoms": "Si2–O10", "group": "OH", "length_ang": 1.783, "bond_order": 0.51, "charge": -0.81, "hydrogen_bonds_accepted": 1, "angle_from_the_leaving_atom": 88}]}, {"point": "saddle 5", "what": "Between the two ends of its descents, Si2–N5 breaks.", "unstable_mode_per_cm": "69i", "that_mode_mostly_changes": ["Si2–N5"], "free_energy_at_25_C_kJ_per_mol": {"ωB97M-V": -27.0, "PBE0-D3(BJ)": -14.9, "r²SCAN-D4": -30.3, "LC-ωPBE-D3(BJ)": -17.5, "ωB97M-V in C-PCM": -19.7}, "energy_without_thermal_terms_by_ωB97M-V_kJ_per_mol": -92.1, "centre": "Si2", "centre's_charge": 2.04, "centre's_neighbours": [{"atoms": "Si2–N5", "group": "NH₂(Si), which leaves", "length_ang": 3.138, "bond_order": 0.05, "charge": -1.02, "hydrogen_bonds_accepted": 0}, {"atoms": "Si2–F1", "group": "F", "length_ang": 1.702, "bond_order": 0.5, "charge": -0.61, "hydrogen_bonds_accepted": 1, "angle_from_the_leaving_atom": 88}, {"atoms": "Si2–F3", "group": "F", "length_ang": 1.644, "bond_order": 0.59, "charge": -0.61, "hydrogen_bonds_accepted": 0, "angle_from_the_leaving_atom": 70}, {"atoms": "Si2–F4", "group": "F", "length_ang": 1.684, "bond_order": 0.53, "charge": -0.64, "hydrogen_bonds_accepted": 0, "angle_from_the_leaving_atom": 84}, {"atoms": "Si2–F9", "group": "F", "length_ang": 1.634, "bond_order": 0.59, "charge": -0.61, "hydrogen_bonds_accepted": 0, "angle_from_the_leaving_atom": 176}, {"atoms": "Si2–O10", "group": "OH", "length_ang": 1.683, "bond_order": 0.67, "charge": -0.87, "hydrogen_bonds_accepted": 1, "angle_from_the_leaving_atom": 74}]}, {"point": "the products' complex", "molecules": "SiHOF₄⁻ + SiH₆N⁺ + HF₂⁻ + 2 H₂O", "free_energy_at_25_C_kJ_per_mol": {"ωB97M-V": -61.5, "PBE0-D3(BJ)": -54.9, "r²SCAN-D4": -66.5, "LC-ωPBE-D3(BJ)": -57.3, "ωB97M-V in C-PCM": -55.6}, "energy_without_thermal_terms_by_ωB97M-V_kJ_per_mol": -131.0, "centre": "Si2", "centre's_charge": 2.04, "centre's_neighbours": [{"atoms": "Si2–N5", "group": "NH₃(Si), which leaves", "length_ang": 3.781, "bond_order": 0, "charge": -0.81, "hydrogen_bonds_accepted": 0}, {"atoms": "Si2–F1", "group": "F", "length_ang": 1.64, "bond_order": 0.59, "charge": -0.61, "hydrogen_bonds_accepted": 0}, {"atoms": "Si2–F3", "group": "F", "length_ang": 1.723, "bond_order": 0.49, "charge": -0.63, "hydrogen_bonds_accepted": 1}, {"atoms": "Si2–F4", "group": "F", "length_ang": 1.636, "bond_order": 0.6, "charge": -0.6, "hydrogen_bonds_accepted": 0}, {"atoms": "Si2–F7", "group": "F", "length_ang": 1.684, "bond_order": 0.53, "charge": -0.65, "hydrogen_bonds_accepted": 0}, {"atoms": "Si2–O12", "group": "OH", "length_ang": 1.652, "bond_order": 0.72, "charge": -0.91, "hydrogen_bonds_accepted": 1}]}], "barrier": {"at_25_C_kJ_per_mol": {"ωB97M-V": 38.1, "PBE0-D3(BJ)": 37.0, "r²SCAN-D4": 38.2, "LC-ωPBE-D3(BJ)": 43.0, "ωB97M-V in C-PCM": 36.9}, "range_over_the_methods_kJ_per_mol": 6.1, "that_range_as_percent_of_ωB97M-V's_barrier": 16, "by_ωB97M-V_it_runs": "from intermediate 3 to saddle 5", "its_parts_by_ωB97M-V_kJ_per_mol": {"energy_in_a_vacuum": 26.2, "the_continuum": 28.5, "zero_point_energy": -10.6, "thermal_enthalpy": 2.9, "minus_T_times_entropy": -8.9}, "the_same_rise_by_the_structures'_B3LYP-D4_kJ_per_mol": 40.0}, "rates": [{"celsius": 25, "barrier_by_ωB97M-V_kJ_per_mol": 38.1, "log10_of_the_rate_per_second_with_1_mol_per_L_of_etchant": {"ωB97M-V": 6.1, "PBE0-D3(BJ)": 6.3, "r²SCAN-D4": 6.1, "LC-ωPBE-D3(BJ)": 5.3, "ωB97M-V in C-PCM": 6.3}}, {"celsius": 80, "barrier_by_ωB97M-V_kJ_per_mol": 38.0, "log10_of_the_rate_per_second_with_1_mol_per_L_of_etchant": {"ωB97M-V": 7.2, "PBE0-D3(BJ)": 6.4, "r²SCAN-D4": 7.3, "LC-ωPBE-D3(BJ)": 6.4, "ωB97M-V in C-PCM": 5.9}}], "another_path": {"mechanism": "associative: the centre takes a new group, and the bond breaks afterwards", "points": ["the reactants' complex", "saddle 1", "intermediate 1", "saddle 2", "intermediate 2", "saddle 3", "intermediate 3", {"point": "saddle 6", "what": "Between the two ends of its descents, Si2–N5 breaks and H22 moves from O10 to F8.", "unstable_mode_per_cm": "70i", "that_mode_mostly_changes": ["Si2–N5"], "free_energy_at_25_C_kJ_per_mol": {"ωB97M-V": -27.0, "PBE0-D3(BJ)": -15.9, "r²SCAN-D4": -30.9, "LC-ωPBE-D3(BJ)": -18.3, "ωB97M-V in C-PCM": -20.3}, "energy_without_thermal_terms_by_ωB97M-V_kJ_per_mol": -88.5, "centre": "Si2", "centre's_charge": 2.05, "centre's_neighbours": [{"atoms": "Si2–N5", "group": "NH₂(Si), which leaves", "length_ang": 3.227, "bond_order": 0.04, "charge": -1.02, "hydrogen_bonds_accepted": 0}, {"atoms": "Si2–F1", "group": "F", "length_ang": 1.635, "bond_order": 0.59, "charge": -0.61, "hydrogen_bonds_accepted": 0, "angle_from_the_leaving_atom": 176}, {"atoms": "Si2–F3", "group": "F", "length_ang": 1.646, "bond_order": 0.59, "charge": -0.61, "hydrogen_bonds_accepted": 0, "angle_from_the_leaving_atom": 69}, {"atoms": "Si2–F4", "group": "F", "length_ang": 1.68, "bond_order": 0.53, "charge": -0.64, "hydrogen_bonds_accepted": 0, "angle_from_the_leaving_atom": 87}, {"atoms": "Si2–F9", "group": "F", "length_ang": 1.682, "bond_order": 0.53, "charge": -0.64, "hydrogen_bonds_accepted": 0, "angle_from_the_leaving_atom": 85}, {"atoms": "Si2–O10", "group": "OH", "length_ang": 1.69, "bond_order": 0.64, "charge": -0.82, "hydrogen_bonds_accepted": 1, "angle_from_the_leaving_atom": 73}], "other_changing_bonds": [{"atoms": "F8–H22", "length_ang": 1.065, "bond_order": 0.48}, {"atoms": "O10–H22", "length_ang": 1.302, "bond_order": 0.33}]}, "the products' complex"], "barrier_at_25_C_kJ_per_mol": {"ωB97M-V": 38.2, "PBE0-D3(BJ)": 36.0, "r²SCAN-D4": 37.7, "LC-ωPBE-D3(BJ)": 42.1, "ωB97M-V in C-PCM": 36.9}}, "a_third_path": {"mechanism": "associative: the centre takes a new group, and the bond breaks afterwards", "points": ["the reactants' complex", "saddle 1", "intermediate 1", "saddle 2", "intermediate 2", {"point": "saddle 7", "what": "Between the two ends of its descents, Si2–F7 forms and H17 moves from F7 to F8.", "unstable_mode_per_cm": "72i", "that_mode_mostly_changes": ["Si2–F7"], "free_energy_at_25_C_kJ_per_mol": {"ωB97M-V": -18.5, "PBE0-D3(BJ)": -4.7, "r²SCAN-D4": -20.5, "LC-ωPBE-D3(BJ)": -9.9, "ωB97M-V in C-PCM": -6.1}, "energy_without_thermal_terms_by_ωB97M-V_kJ_per_mol": -83.9, "centre": "Si2", "centre's_charge": 2.04, "centre's_neighbours": [{"atoms": "Si2–N5", "group": "NH₂(Si), which leaves", "length_ang": 1.908, "bond_order": 0.49, "charge": -0.96, "hydrogen_bonds_accepted": 0}, {"atoms": "Si2–F1", "group": "F", "length_ang": 1.64, "bond_order": 0.58, "charge": -0.6, "hydrogen_bonds_accepted": 0, "angle_from_the_leaving_atom": 87}, {"atoms": "Si2–F3", "group": "F", "length_ang": 1.654, "bond_order": 0.58, "charge": -0.61, "hydrogen_bonds_accepted": 0, "angle_from_the_leaving_atom": 169}, {"atoms": "Si2–F4", "group": "F", "length_ang": 1.643, "bond_order": 0.57, "charge": -0.6, "hydrogen_bonds_accepted": 0, "angle_from_the_leaving_atom": 87}, {"atoms": "Si2–F7", "group": "FH", "length_ang": 2.895, "bond_order": 0.06, "charge": -0.58, "hydrogen_bonds_accepted": 1, "angle_from_the_leaving_atom": 85}, {"atoms": "Si2–F9", "group": "F", "length_ang": 1.62, "bond_order": 0.6, "charge": -0.6, "hydrogen_bonds_accepted": 0, "angle_from_the_leaving_atom": 94}], "other_changing_bonds": [{"atoms": "F7–H17", "length_ang": 1.09, "bond_order": 0.46}, {"atoms": "F8–H17", "length_ang": 1.2, "bond_order": 0.36}]}, {"point": "intermediate 5", "what": "an adduct", "molecules": "Si₂H₅NF₅⁻ + HF + 3 H₂O", "free_energy_at_25_C_kJ_per_mol": {"ωB97M-V": -87.7, "PBE0-D3(BJ)": -70.7, "r²SCAN-D4": -85.1, "LC-ωPBE-D3(BJ)": -79.9, "ωB97M-V in C-PCM": -72.4}, "energy_without_thermal_terms_by_ωB97M-V_kJ_per_mol": -169.0, "centre": "Si2", "centre's_charge": 1.99, "centre's_neighbours": [{"atoms": "Si2–N5", "group": "NH₂(Si), which leaves", "length_ang": 1.973, "bond_order": 0.42, "charge": -0.93, "hydrogen_bonds_accepted": 0}, {"atoms": "Si2–F1", "group": "F", "length_ang": 1.713, "bond_order": 0.48, "charge": -0.62, "hydrogen_bonds_accepted": 1, "angle_from_the_leaving_atom": 88}, {"atoms": "Si2–F3", "group": "F", "length_ang": 1.714, "bond_order": 0.48, "charge": -0.62, "hydrogen_bonds_accepted": 1, "angle_from_the_leaving_atom": 87}, {"atoms": "Si2–F4", "group": "F", "length_ang": 1.676, "bond_order": 0.54, "charge": -0.64, "hydrogen_bonds_accepted": 0, "angle_from_the_leaving_atom": 178}, {"atoms": "Si2–F7", "group": "F", "length_ang": 1.695, "bond_order": 0.5, "charge": -0.63, "hydrogen_bonds_accepted": 0, "angle_from_the_leaving_atom": 89}, {"atoms": "Si2–F8", "group": "F", "length_ang": 1.688, "bond_order": 0.51, "charge": -0.65, "hydrogen_bonds_accepted": 0, "angle_from_the_leaving_atom": 88}]}, {"point": "held point 1", "what": "No lower saddle was found for this part, in which Si2–N5 breaks. In its place this is the structure relaxed with Si2–N5 held apart, from which DFT falls to the bonded side when it's let go.", "force_left_on_that_bond_eV_per_ang": 0.06, "free_energy_at_25_C_kJ_per_mol": {"ωB97M-V": -49.1, "PBE0-D3(BJ)": -34.4, "r²SCAN-D4": -49.0, "LC-ωPBE-D3(BJ)": -35.6, "ωB97M-V in C-PCM": -40.7}, "energy_without_thermal_terms_by_ωB97M-V_kJ_per_mol": -110.3, "centre": "Si2", "centre's_charge": 2.09, "centre's_neighbours": [{"atoms": "Si2–N5", "group": "NH₂(Si), which leaves", "length_ang": 3.418, "bond_order": 0.03, "charge": -1.04, "hydrogen_bonds_accepted": 0}, {"atoms": "Si2–F1", "group": "F", "length_ang": 1.691, "bond_order": 0.52, "charge": -0.61, "hydrogen_bonds_accepted": 1, "angle_from_the_leaving_atom": 92}, {"atoms": "Si2–F3", "group": "F", "length_ang": 1.649, "bond_order": 0.57, "charge": -0.58, "hydrogen_bonds_accepted": 1, "angle_from_the_leaving_atom": 68}, {"atoms": "Si2–F4", "group": "F", "length_ang": 1.622, "bond_order": 0.6, "charge": -0.6, "hydrogen_bonds_accepted": 0, "angle_from_the_leaving_atom": 175}, {"atoms": "Si2–F7", "group": "F", "length_ang": 1.635, "bond_order": 0.6, "charge": -0.6, "hydrogen_bonds_accepted": 0, "angle_from_the_leaving_atom": 71}, {"atoms": "Si2–F8", "group": "F", "length_ang": 1.666, "bond_order": 0.56, "charge": -0.63, "hydrogen_bonds_accepted": 0, "angle_from_the_leaving_atom": 80}]}, "the products' complex"], "barrier_at_25_C_kJ_per_mol": {"ωB97M-V": 38.6, "PBE0-D3(BJ)": 36.4, "r²SCAN-D4": 36.0, "LC-ωPBE-D3(BJ)": 44.3, "ωB97M-V in C-PCM": 36.9}}, "net_reaction": {"about": "That bond's reaction with the neutral reagent, between separate molecules in the continuum with no explicit water, each at 1 mol/L but for water, which is pure. Against eight measured equilibria, ωB97M-V's net reactions are 28 kJ/mol (109%) too favourable for the four in which HF replaces a borate's OH, and 6 (47%) off on average for the rest. Against the NBS tables (Wagman et al., J. Phys. Chem. Ref. Data 11, Suppl. 2, 1982), ωB97M-V in SMD hydrates a lone HF 14 kJ/mol (43%) too weakly, and a water 4 kJ/mol (16%) too strongly, which by itself makes the side with HF too high.", "smiles": "F + F[Si](F)(F)N[SiH3] >> F[Si](F)(F)F + N[SiH3]", "free_energy_at_25_C_kJ_per_mol": {"ωB97M-V": -42.2, "PBE0-D3(BJ)": -39.2, "r²SCAN-D4": -49.1, "LC-ωPBE-D3(BJ)": -36.0, "CCSD(T)": -45.0, "ωB97M-V in C-PCM": -45.2}, "energy_without_thermal_terms_by_ωB97M-V_kJ_per_mol": -36.1}, "other_saddles_or_held_points": {"about": "These are the structures' own B3LYP-D4 energies, with no thermal terms, above the reactants' complex. None is on the paths above.", "list": [{"between": ["intermediate 4", "an adduct"], "is_a_saddle": true, "energy_kJ_per_mol": -20.1, "changing_bonds_ang": ["Si–F 2.53", "F–H 1.05", "O–H 1.34"]}, {"between": ["an adduct", "an adduct"], "is_a_saddle": true, "energy_kJ_per_mol": -18.3, "changing_bonds_ang": ["N–H 1.29", "F–H 1.08", "F–H 1.15", "O–H 1.28"]}, {"between": ["an adduct", "an adduct"], "is_a_saddle": true, "energy_kJ_per_mol": -5.3, "changing_bonds_ang": ["F–H 1.19", "F–H 1.10", "O–H 1.22", "O–H 1.19"]}, {"between": ["the reactants' complex", "an adduct"], "is_a_saddle": true, "energy_kJ_per_mol": 13.1, "changing_bonds_ang": ["Si–O 3.14"]}]}, "starts_in_the_search": 8353, "series": ["Si–NHSiH₃, with NH₂ or F on the centre, in which what changes is the number of F groups on the centre", "Si–NHSiH₃, with OH or F on the centre, in which what changes is the number of F groups on the centre", "SiF–NHSiH₃, with F or NHSiH₃ on the centre, in which what changes is the number of NHSiH₃ groups on the centre", "SiF₃ bound to N, in which what changes is the group that leaves", "SiF₃ bound to SiH₃ through a bridge, in which what changes is the bridge", "SiF₃–NHSiH₃ with each etchant"], "structures_ang": {"the separate cluster": ["F -2.493 -0.786 0.443", "Si -0.960 -1.150 0.191", "F -0.866 -1.523 -1.352", "F -0.737 -2.488 1.025", "N 0.131 0.044 0.590", "Si 0.981 1.204 -0.412", "H 0.312 0.137 1.595", "H 0.671 2.580 0.040", "H 0.517 0.998 -1.800", "H 2.444 0.985 -0.320"], "the reactants' complex": ["F -2.755 -1.225 1.874", "Si -1.372 -1.496 1.133", "F -0.953 -2.990 1.526", "F -1.715 -1.630 -0.417", "N -0.213 -0.384 1.554", "Si -0.328 1.104 2.456", "F -2.403 1.290 -0.052", "F 2.267 -0.881 0.273", "F 1.455 -2.300 -1.339", "O 1.961 1.603 -0.639", "O -0.568 1.383 -1.631", "O -0.150 -0.922 -3.027", "H 0.730 -0.581 1.170", "H 0.702 1.093 3.526", "H -1.673 1.182 3.063", "H -0.083 2.291 1.605", "H -0.465 0.545 -2.152", "H 1.849 -1.641 -0.582", "H 2.065 2.210 0.109", "H 2.134 0.703 -0.269", "H 0.319 1.522 -1.208", "H -1.621 1.314 -0.703", "H 0.447 -1.449 -2.446", "H 0.371 -0.740 -3.823"], "saddle 1": ["F -2.297 -1.158 -2.119", "Si -1.109 -0.077 -1.961", "F -1.136 0.648 -3.382", "F 0.176 -1.023 -1.920", "N -1.544 0.787 -0.597", "Si -2.892 0.537 0.487", "F 2.667 -1.294 0.301", "F 3.199 -2.608 -1.563", "F 0.790 1.557 -1.823", "O 2.086 1.204 0.110", "O 0.402 -1.570 1.665", "O 0.313 1.126 2.132", "H -0.298 -1.861 1.062", "H -2.728 -0.690 1.304", "H -2.955 1.719 1.375", "H -4.151 0.414 -0.285", "H 2.962 -2.035 -0.756", "H 1.413 1.390 -0.923", "H 1.462 1.293 0.884", "H 2.370 0.242 0.136", "H -0.895 1.521 -0.313", "H 1.227 -1.552 1.119", "H 0.253 0.140 2.053", "H 0.683 1.289 3.013"], "intermediate 1": ["F -1.819 1.236 0.451", "Si -0.244 1.939 0.439", "F -0.915 3.374 0.851", "F 1.290 2.666 0.386", "N 0.320 0.781 1.596", "Si 1.788 0.923 2.531", "F -1.511 -0.783 -3.187", "F -1.198 -2.816 0.235", "F -0.174 1.672 -1.174", "O 1.129 -1.150 -2.552", "O 0.861 -1.638 0.067", "O -2.572 -0.881 -1.038", "H -0.416 0.234 2.045", "H 1.736 -0.151 3.556", "H 2.988 0.711 1.688", "H 1.921 2.226 3.227", "H -0.270 -2.306 0.168", "H -1.975 -0.813 -2.258", "H 0.211 -0.974 -2.855", "H 1.617 -0.334 -2.741", "H 0.724 -0.776 0.529", "H 1.001 -1.419 -0.898", "H -2.163 -1.638 -0.554", "H -2.328 -0.084 -0.513"], "saddle 2": ["F 1.699 -1.991 -2.478", "Si 0.787 -0.918 -1.666", "F 0.830 0.637 -2.145", "F -0.517 -1.204 -2.695", "N -0.218 -1.449 -0.279", "Si -1.476 -2.712 -0.509", "F 2.079 -0.611 -0.604", "F -1.415 2.663 -0.598", "F 0.683 3.544 -0.347", "O -1.458 0.483 0.757", "O 0.179 1.070 2.778", "O 2.137 1.706 1.004", "H 0.385 -1.681 0.520", "H -1.754 -3.241 0.845", "H -2.684 -2.079 -1.071", "H -0.968 -3.790 -1.383", "H -1.462 1.318 0.198", "H -0.327 3.129 -0.476", "H -0.828 -0.452 0.185", "H -0.910 0.700 1.568", "H 0.963 1.281 2.204", "H 0.438 0.290 3.291", "H 2.184 0.923 0.423", "H 1.653 2.383 0.477"], "intermediate 2": ["F -0.952 1.371 2.590", "Si -1.305 0.042 1.723", "F -1.781 0.221 0.178", "F -1.066 -1.440 2.359", "N 0.500 0.009 1.116", "Si 1.817 -0.430 2.270", "F -2.879 0.053 2.254", "F 0.948 -1.656 -1.047", "F -0.983 -2.471 -1.997", "O 0.825 0.672 -2.479", "O 1.012 2.414 -0.377", "O -1.902 -0.021 -2.830", "H 0.238 2.996 -0.373", "H 3.061 0.194 1.772", "H 1.923 -1.902 2.273", "H 1.461 0.089 3.605", "H 1.016 -0.159 -1.990", "H 0.920 1.867 -1.200", "H -0.127 0.571 -2.704", "H -0.080 -2.116 -1.545", "H 0.578 -0.651 0.307", "H 0.701 0.941 0.687", "H -1.668 -0.944 -2.586", "H -2.257 0.349 -2.007"], "saddle 3": ["F -1.098 -3.135 1.205", "Si -0.307 -1.682 1.086", "F -1.556 -1.063 0.231", "F 1.108 -2.471 0.831", "N 0.627 -0.068 0.696", "Si 2.320 0.141 1.282", "F -0.452 -1.296 2.655", "F -2.369 2.705 -0.524", "F -1.583 1.805 -2.470", "O -0.073 -2.449 -1.959", "O 0.503 0.247 -2.157", "O -0.974 2.093 1.657", "H 0.628 0.068 -0.341", "H 2.589 1.595 1.307", "H 2.421 -0.430 2.638", "H 3.218 -0.538 0.329", "H -1.979 2.257 -1.488", "H -1.527 2.328 0.872", "H 0.117 -1.500 -2.133", "H 0.037 0.722 1.051", "H -0.264 0.857 -2.320", "H 1.244 0.597 -2.673", "H -1.601 1.750 2.312", "H -1.029 -2.530 -2.086"], "intermediate 3": ["F -0.294 -0.934 -3.236", "Si 0.250 -0.956 -1.649", "F 1.282 -2.252 -1.939", "F -1.008 -1.964 -1.164", "N 0.883 -0.981 0.213", "Si 2.585 -0.484 0.545", "F -0.123 0.879 2.185", "F -2.352 0.443 2.482", "F 1.456 0.179 -1.978", "O -0.845 0.475 -1.254", "O -3.138 0.136 -0.051", "O 0.065 2.504 0.109", "H 0.287 -0.400 0.828", "H 2.674 0.982 0.427", "H 3.490 -1.181 -0.386", "H 2.883 -0.898 1.936", "H -3.494 -0.759 -0.171", "H -1.287 0.653 2.360", "H -1.733 0.288 -0.805", "H -0.446 1.293 -0.813", "H 0.735 -1.940 0.547", "H -2.924 0.204 0.911", "H 0.997 2.706 -0.063", "H 0.059 2.006 0.965"], "saddle 4": ["F -2.035 1.897 2.728", "Si -1.713 1.178 1.240", "F -2.213 -0.342 1.768", "F -1.091 2.634 0.614", "N -1.361 0.355 -0.524", "Si -0.217 1.172 -1.644", "F -3.261 1.554 0.666", "F 0.626 -2.957 -2.400", "F -0.448 -2.352 -0.412", "O -0.043 0.741 1.763", "O 1.085 -1.346 1.323", "O 3.309 -0.591 0.036", "H -2.278 0.286 -0.979", "H -0.851 2.399 -2.162", "H 1.044 1.444 -0.928", "H 0.041 0.235 -2.762", "H 0.154 -2.691 -1.536", "H 0.525 -0.318 1.549", "H 0.596 1.464 1.680", "H -1.068 -0.634 -0.402", "H 1.928 -1.108 0.844", "H 0.504 -1.822 0.644", "H 3.714 -1.290 -0.504", "H 3.052 0.094 -0.602"], "intermediate 4": ["F -2.217 1.562 1.238", "Si -0.700 1.725 0.490", "F 0.844 1.754 -0.236", "F -1.420 2.262 -0.941", "N -0.915 -0.112 -0.223", "Si -2.347 -1.060 0.319", "F -0.521 3.296 1.059", "F 1.927 -0.430 2.047", "F -0.120 -0.459 -3.209", "O 0.071 1.022 1.936", "O 2.231 -1.929 -0.174", "O 1.928 0.019 -2.015", "H -0.915 -0.057 -1.251", "H -2.217 -2.407 -0.287", "H -2.311 -1.173 1.788", "H -3.566 -0.404 -0.187", "H 1.078 0.233 1.988", "H 0.763 -0.275 -2.731", "H -0.062 -0.641 -0.004", "H -0.533 0.863 2.675", "H 2.162 -1.423 0.669", "H 3.094 -2.369 -0.139", "H 2.103 -0.741 -1.394", "H 1.647 0.745 -1.417"], "saddle 5": ["F -1.675 -1.401 -0.292", "Si -1.971 0.163 -0.892", "F -2.406 0.601 0.632", "F -2.079 1.778 -1.357", "N 0.557 1.112 0.707", "Si 1.043 2.611 0.019", "F -0.416 -0.213 3.535", "F 2.177 -1.747 0.543", "F -3.353 -0.280 -1.641", "O -0.659 -0.065 -1.922", "O -0.179 -2.006 1.895", "O 1.387 -1.716 -1.713", "H 1.146 0.290 0.578", "H -0.005 3.618 0.317", "H 2.340 3.159 0.517", "H 1.188 2.446 -1.450", "H -0.776 -1.812 1.139", "H 0.721 -1.962 1.504", "H -0.400 0.729 -2.412", "H 0.588 -1.113 -1.783", "H 0.167 1.103 1.649", "H -0.318 -0.950 2.857", "H 1.083 -2.597 -1.985", "H 1.837 -1.750 -0.444"], "the products' complex": ["F 0.081 -1.600 -1.724", "Si -0.772 -2.326 -0.526", "F 0.564 -2.030 0.520", "F -0.542 -3.929 -0.299", "N 1.400 0.664 0.273", "Si 3.106 1.076 -0.185", "F -2.014 -2.652 -1.615", "F -1.154 -0.350 2.732", "F 0.395 1.328 2.711", "O -2.894 0.725 -0.842", "O -0.454 1.783 -1.498", "O -1.801 -1.454 0.429", "H 1.232 -0.360 0.313", "H 3.329 0.487 -1.519", "H 3.185 2.549 -0.200", "H 3.976 0.477 0.845", "H 1.113 1.022 1.219", "H -0.388 0.488 2.735", "H -3.365 1.266 -0.191", "H -2.599 -0.077 -0.347", "H -0.282 1.504 -2.410", "H -1.355 1.427 -1.287", "H -1.458 -1.076 1.278", "H 0.699 1.057 -0.412"], "saddle 6": ["F -2.706 1.061 2.833", "Si -1.795 0.181 1.798", "F -1.840 -1.383 2.308", "F -3.085 -0.157 0.775", "N 0.019 -1.693 -0.102", "Si 1.487 -2.003 0.741", "F 2.134 1.137 -1.902", "F -1.865 1.366 -1.672", "F -0.383 0.392 2.687", "O -1.161 1.165 0.578", "O 0.151 0.131 -2.854", "O 1.347 2.067 0.570", "H 0.055 -1.225 -1.007", "H 2.225 -0.728 0.920", "H 1.152 -2.587 2.062", "H 2.427 -2.949 0.067", "H 0.111 0.217 -3.819", "H 1.306 0.720 -2.323", "H -0.219 1.488 0.660", "H -0.645 0.602 -2.498", "H -0.699 -2.415 -0.111", "H -1.584 1.267 -0.649", "H 1.688 1.747 -0.292", "H 1.879 1.598 1.231"], "saddle 7": ["F -1.058 0.861 -0.868", "Si 0.403 1.599 -0.775", "F -0.332 3.076 -0.900", "F 1.530 2.249 0.228", "N 1.106 -0.105 -0.282", "Si 2.896 -0.308 -0.122", "F -0.754 1.583 1.878", "F -0.320 -0.651 2.107", "F 1.049 1.559 -2.261", "O -1.766 -2.251 0.507", "O -0.160 -2.253 -1.727", "O -3.267 1.973 0.875", "H 0.722 -0.817 -0.942", "H 3.171 -1.752 -0.283", "H 3.553 0.472 -1.186", "H 3.281 0.153 1.225", "H -0.571 0.520 2.035", "H 0.670 -0.376 0.624", "H -1.876 -3.106 0.949", "H -1.265 -1.691 1.147", "H -0.698 -1.964 -2.480", "H -0.794 -2.319 -0.970", "H -3.141 1.701 -0.047", "H -2.378 1.846 1.270"], "intermediate 5": ["F 0.473 1.850 -0.404", "Si 1.754 0.865 -0.974", "F 2.286 0.666 0.643", "F 2.747 2.197 -1.190", "N 0.590 -0.697 -0.667", "Si -0.345 -1.342 -2.070", "F 1.123 0.980 -2.543", "F 2.939 -0.214 -1.504", "F -1.709 -2.542 1.501", "O -2.199 1.517 -0.047", "O -1.741 -0.180 2.037", "O 0.688 0.734 2.840", "H 1.189 -1.440 -0.288", "H -1.339 -0.331 -2.471", "H -1.036 -2.563 -1.596", "H 0.601 -1.692 -3.145", "H 1.292 0.713 2.067", "H -0.057 -0.478 0.100", "H -2.578 1.112 -0.842", "H -1.260 1.688 -0.272", "H -1.970 0.397 1.264", "H -0.850 0.134 2.346", "H -1.709 -1.548 1.705", "H 1.112 0.173 3.507"], "held point 1": ["F 0.664 2.232 -0.102", "Si 1.939 1.447 -0.887", "F 2.267 0.698 0.545", "F 2.820 2.801 -1.026", "N 0.357 -1.573 -0.637", "Si -0.488 -1.769 -2.124", "F 0.952 1.246 -2.175", "F 3.072 0.468 -1.618", "F -1.765 -2.247 1.570", "O -2.013 1.530 -0.211", "O -1.828 0.100 2.098", "O 0.681 0.804 2.881", "H 1.306 -1.939 -0.570", "H -1.592 -0.776 -2.198", "H -1.117 -3.109 -2.325", "H 0.465 -1.553 -3.239", "H 1.243 0.782 2.082", "H -0.152 -1.761 0.228", "H -2.141 0.931 -0.964", "H -1.078 1.812 -0.276", "H -1.953 0.609 1.254", "H -0.922 0.354 2.414", "H -1.800 -1.246 1.797", "H 1.082 0.159 3.484"]}, "run_times": ["search by a learned potential (OrbMol-v2) plus a model of solvation (24 atoms): 469 s on 32 vCPUs (AMD EPYC).", "convergence of saddles, with the descents to their ends, by B3LYP-D4 in C-PCM water, in PySCF, 12 runs (24 atoms): 304 to 1,578 s each on 8 vCPUs (AMD EPYC, Intel Xeon).", "relaxation of the lowest candidates by B3LYP-D4 in C-PCM water, in PySCF, 7 runs (24 atoms): 317 to 464 s each on 8 vCPUs (AMD EPYC, Intel Xeon).", "vibrations by B3LYP-D4 in C-PCM water, in PySCF, 15 runs (24 atoms): 599 to 1,009 s each on 16 vCPUs (AMD EPYC, Intel Xeon).", "def2-TZVPD single points in PySCF, in four functionals in SMD water, and in ωB97M-V also in C-PCM and a vacuum, 25 runs (2 to 24 atoms): 11 to 1,111 s each on 4 vCPUs (AMD EPYC, Intel Xeon).", "search by a learned potential (OrbMol-v2) plus a model of solvation, 4 runs (2 to 10 atoms): 11 to 213 s each on 4 vCPUs (AMD EPYC, Intel Xeon).", "relaxation of the lowest candidates by B3LYP-D4 in C-PCM water, in PySCF, 9 runs (2 to 14 atoms): 12 to 163 s each on 4 vCPUs (AMD EPYC, Intel Xeon).", "vibrations by B3LYP-D4 in C-PCM water, in PySCF, 6 runs (2 to 14 atoms): 7 to 282 s each on 4 vCPUs (AMD EPYC).", "search by a learned potential (OrbMol-v2) plus a model of solvation, 2 runs (14 atoms): 235 to 416 s each on 16 vCPUs (AMD EPYC)."]}